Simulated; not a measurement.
{"material": "amorphous SiO₂/largely crystalline HfO₂ with an oxide layer of 50% Al and 50% Ba", "family": "dipole layers between amorphous silica and largely crystalline hafnia", "design": {"dopant": "Ba", "codopant": "Al", "share": 50}, "added_cations_1e14_per_cm2": {"Al": 3.63, "Ba": 3.63}, "method": "Learned potentials made this structure. NEP89 quenched the two films, and PET-MAD relaxed them, and then, with every mass set to 25 u, melted the middle of the stack at 5000 K, held it at 3200 K for 4.5 ps, cooled it to 1400 K in 9 ps and then to 100 K, and relaxed it. r²SCAN at 500 eV (PAW, Γ point, dipole correction) then relaxed it for up to 12 steps, towards 0.12 eV/Å. Atoms tagged 0 stayed where the potentials put them, and those tagged 2 moved as one body. The undoped stacks' and crystalline oxides' values were calculated beforehand in the DFT code, with the same PAW files. A threshold shift is the vacuum step of a blank, which is the same stack with a layer of HfO₂, less this stack's.", "check_against_measurements": "This method missed its check: for six elements, differences between mean shifts were 0.32 V off, where 0.25 was allowed and predicting no change gives 0.44. That supports a large change's direction, and not its size. The other quantities are unchecked. Measured with Al alone, in other stacks: +40 mV for each 10¹⁴/cm² (Suarez-Segovia et al., IEEE Electron Device Letters), and +0.12 V for 0.56 nm of its oxide (Zheng et al., IEEE Transactions on Electron Devices, 2022). No measured shift was compared for Ba.", "limits": "There is no silicon channel, gate metal or fixed charge, and the layer was put at the interface by hand. The potentials have no explicit long-range electrostatics. PET-MAD's energies favour large dipoles more than r²SCAN's do, so it probably exaggerates differences between layers. The slab's free faces can set its gap. The melt's height is fixed by an assumed volume for each oxide, which the added thickness mostly repeats.", "note": "This is one small glass. Its step scatters from glass to glass by 0.6 to 1.2 V, depending on the layer, so only the mean of many is a prediction. A state's shares are as the DFT code divides it among the atoms, and another division would give other shares.", "zero_of_the_shifts": "The blank only adds HfO₂ to HfO₂, which should shift nothing, yet its vacuum step lies 0.26 ± 0.05 V from that of the stack with no layer, for an unknown cause. So the zero of these shifts is unsure by about that much, and those from the blank were mostly more negative than the measured ones.", "threshold_shift_of_all_cells_V": {"mean": -0.695, "standard_error": 0.081, "cells": 128, "mean_from_the_stack_with_no_layer": -0.43}, "r2SCAN": {"vacuum_step_hafnia_less_silica_eV": -0.068, "slab_gap_eV": 4.207, "highest_filled_state_shares": {"O": 0.95, "Si": 0.0, "Hf": 0.04, "Al": 0.0, "Ba": 0.0}, "lowest_empty_state_shares": {"O": 0.67, "Si": 0.12, "Hf": 0.12, "Al": 0.01, "Ba": 0.07}, "threshold_shift_V": -1.838, "largest_force_left_eV_per_angstrom": 0.12, "dopants": {"Al": {"effective_coordination_number": 3.94, "oxygen_bond_angstrom": 1.756, "share_of_its_oxygens_on_Si": 0.33, "share_of_its_oxygens_on_Hf": 0.6}, "Ba": {"effective_coordination_number": 5.4, "oxygen_bond_angstrom": 2.738, "share_of_its_oxygens_on_Si": 0.35, "share_of_its_oxygens_on_Hf": 0.7}}, "Si_O_Si_bridges": 44, "oxygens_on_one_Si": 8, "O_O_bonds": 0}, "structure_from_the_learned_potentials": {"cell_angstrom": [10.5, 10.5, 29.0], "elements": "O O O O O Si O Si O O O O Si O Si O Si O Si O O O O Si O Si Si Si O Si O O O Si O Si Si O Si Si O O Si O O Si O Si O O O O O O O Si Si O O O O Si O O O O O O Si O O Si O Hf O O O O Hf Hf O O Hf O O Hf O O Hf O Hf O O O O O Hf O Hf O O O O O O O Hf O O O Hf Hf Hf O O Hf O Hf Hf O O O Hf Hf Hf O O O O O O Hf Hf Hf O O Hf O O O O O O Hf Al Al O Al Ba O Ba O O Ba O O O O Ba Al O O", "tags": "000101110101011001100000000101101110000000101101110011000101111110111101122221211211221121212222121122221221211221121212221111222112111211111212111111111111111111", "positions_angstrom": [[1.98, 3.914, 7.833], [7.871, 2.614, 7.95], [5.545, 5.747, 6.455], [5.114, 7.772, 10.131], [4.013, 0.08, 5.874], [2.399, 2.036, 11.241], [3.251, 2.936, 10.199], [0.879, 4.116, 12.991], [9.98, 6.447, 5.073], [8.052, 3.124, 15.152], [4.756, 4.007, 8.222], [8.379, 2.213, 12.733], [0.583, 4.335, 8.562], [6.746, 9.786, 9.851], [3.663, 8.018, 10.801], [0.914, 9.46, 8.812], [7.845, 2.907, 6.336], [1.089, 3.906, 14.575], [2.126, 10.354, 9.367], [8.814, 4.104, 5.814], [8.344, 1.584, 5.5], [6.611, 7.559, 8.132], [1.002, 4.284, 5.419], [5.262, 9.753, 6.491], [1.362, 9.98, 6.298], [8.335, 0.04, 6.022], [10.143, 5.045, 5.913], [8.565, 1.826, 14.34], [5.351, 8.254, 5.867], [5.621, 4.445, 12.369], [10.116, 1.51, 14.622], [2.798, 0.661, 8.126], [9.795, 4.435, 12.708], [6.692, 0.825, 10.317], [1.316, 2.786, 12.156], [9.176, 7.733, 5.711], [5.084, 4.227, 6.653], [10.095, 8.07, 7.008], [2.203, 3.553, 6.245], [0.196, 9.522, 7.363], [6.27, 3.27, 6.085], [4.989, 9.603, 8.078], [4.884, 1.44, 12.907], [9.394, 0.018, 7.278], [8.234, 1.289, 10.076], [4.748, 3.29, 9.669], [2.123, 1.965, 5.94], [1.348, 6.217, 11.044], [7.7, 0.502, 14.722], [5.345, 4.316, 10.782], [6.756, 10.362, 6.362], [8.835, 9.25, 5.094], [0.8, 5.092, 9.961], [6.11, 0.72, 11.908], [10.26, 2.956, 8.735], [2.582, 0.539, 6.527], [6.294, 7.138, 6.584], [3.127, 9.403, 10.156], [7.734, 7.048, 5.903], [4.976, 5.639, 13.202], [8.5, 3.737, 10.458], [8.504, 3.694, 12.076], [7.24, 4.606, 12.544], [0.412, 7.398, 11.462], [1.546, 0.918, 10.446], [10.331, 5.324, 7.516], [5.652, 1.904, 9.677], [1.759, 5.324, 12.402], [8.763, 2.627, 9.291], [3.456, 1.254, 12.192], [3.7, 4.014, 5.836], [5.881, 8.667, 9.058], [7.164, 7.7, 18.262], [1.855, 7.339, 22.4], [5.352, 0.656, 23.927], [0.104, 0.97, 22.101], [5.351, 3.463, 23.865], [10.161, 3.178, 17.069], [8.855, 2.089, 22.394], [2.178, 0.434, 17.549], [1.745, 6.545, 16.854], [1.852, 0.656, 23.922], [3.909, 8.992, 19.691], [5.43, 7.542, 20.295], [5.356, 8.716, 23.873], [5.355, 7.34, 22.404], [1.79, 2.324, 20.299], [4.001, 9.514, 17.562], [3.605, 10.005, 23.499], [7.334, 2.868, 17.836], [0.106, 10.007, 23.497], [10.301, 5.058, 19.094], [3.604, 0.971, 22.107], [8.855, 5.904, 23.924], [5.35, 5.903, 23.927], [7.108, 8.748, 21.922], [3.441, 7.792, 16.643], [0.104, 6.223, 22.105], [0.114, 9.05, 19.836], [1.528, 7.387, 20.317], [1.853, 5.903, 23.92], [3.604, 6.223, 22.104], [1.851, 3.463, 23.86], [7.104, 6.224, 22.112], [3.542, 7.166, 18.706], [3.598, 3.493, 21.91], [0.102, 4.752, 23.489], [7.324, 5.335, 19.453], [0.104, 8.743, 21.919], [2.073, 1.799, 16.087], [0.126, 2.832, 19.217], [3.6, 4.753, 23.491], [5.353, 2.089, 22.398], [8.863, 2.528, 20.143], [0.477, 1.048, 18.365], [7.106, 10.006, 23.503], [5.438, 2.224, 20.314], [1.853, 2.088, 22.391], [7.261, 8.966, 19.867], [1.857, 8.714, 23.868], [8.853, 3.465, 23.863], [0.099, 3.494, 21.906], [5.551, 6.277, 18.654], [3.616, 3.014, 19.654], [1.552, 6.07, 18.826], [8.892, 10.032, 19.593], [7.102, 3.497, 21.912], [7.104, 0.974, 22.113], [8.856, 8.715, 23.876], [8.422, 5.426, 16.825], [5.93, 8.162, 14.269], [7.102, 4.754, 23.496], [6.988, 3.373, 19.732], [6.752, 9.755, 13.467], [2.347, 4.288, 18.646], [8.859, 0.657, 23.924], [8.786, 6.362, 18.554], [2.041, 9.791, 19.468], [5.066, 0.591, 14.222], [8.27, 8.889, 12.809], [1.711, 9.185, 16.478], [3.613, 8.747, 21.917], [8.933, 7.559, 20.31], [8.855, 7.342, 22.405], [4.518, 7.307, 13.627], [0.578, 2.542, 15.658], [5.034, 4.397, 19.038], [0.54, 7.878, 16.46], [3.425, 4.466, 15.661], [3.874, 8.284, 12.353], [5.875, 0.794, 16.999], [5.616, 10.04, 19.55], [3.686, 1.663, 18.228], [0.287, 9.233, 13.118], [2.78, 6.727, 10.428], [3.273, 7.19, 14.795], [4.976, 6.395, 16.754], [5.156, 3.04, 13.092], [8.094, 6.516, 14.392], [8.471, 3.672, 16.755], [10.398, 7.762, 18.156], [10.048, 7.789, 15.115]]}, "structure_after_r2SCAN": {"cell_angstrom": [10.5, 10.5, 29.0], "elements": "O O O O O Si O Si O O O O Si O Si O Si O Si O O O O Si O Si Si Si O Si O O O Si O Si Si O Si Si O O Si O O Si O Si O O O O O O O Si Si O O O O Si O O O O O O Si O O Si O Hf O O O O Hf Hf O O Hf O O Hf O O Hf O Hf O O O O O Hf O Hf O O O O O O O Hf O O O Hf Hf Hf O O Hf O Hf Hf O O O Hf Hf Hf O O O O O O Hf Hf Hf O O Hf O O O O O O Hf Al Al O Al Ba O Ba O O Ba O O O O Ba Al O O", "tags": "000101110101011001100000000101101110000000101101110011000101111110111101122221211211221121212222121122221221211221121212221111222112111211111212111111111111111111", "positions_angstrom": [[1.98, 3.914, 7.833], [7.871, 2.614, 7.95], [5.545, 5.747, 6.455], [5.024, 7.685, 10.05], [4.013, 0.08, 5.874], [2.569, 1.996, 11.272], [3.376, 2.939, 10.24], [1.092, 4.082, 12.998], [9.98, 6.447, 5.073], [8.52, 3.22, 15.171], [4.756, 4.007, 8.222], [8.628, 2.111, 12.827], [0.583, 4.335, 8.562], [6.711, 9.712, 9.898], [3.606, 7.998, 10.759], [0.914, 9.46, 8.812], [7.845, 2.907, 6.336], [1.366, 3.981, 14.57], [2.134, 10.362, 9.365], [8.814, 4.104, 5.814], [8.344, 1.584, 5.5], [6.611, 7.559, 8.132], [1.002, 4.284, 5.419], [5.262, 9.753, 6.491], [1.362, 9.98, 6.298], [8.335, 0.04, 6.022], [10.143, 5.045, 5.913], [8.933, 1.841, 14.456], [5.351, 8.254, 5.867], [5.801, 4.435, 12.329], [10.495, 1.514, 14.681], [2.798, 0.661, 8.126], [9.993, 4.347, 12.694], [6.75, 0.78, 10.27], [1.522, 2.714, 12.239], [9.176, 7.733, 5.711], [5.084, 4.227, 6.653], [10.095, 8.07, 7.008], [2.203, 3.553, 6.245], [0.196, 9.522, 7.363], [6.27, 3.27, 6.085], [4.989, 9.603, 8.078], [5.065, 1.436, 12.906], [9.394, 0.018, 7.278], [8.296, 1.18, 9.976], [4.86, 3.269, 9.661], [2.123, 1.965, 5.94], [1.272, 6.194, 11.086], [8.009, 0.587, 14.924], [5.571, 4.267, 10.725], [6.756, 10.362, 6.362], [8.835, 9.25, 5.094], [0.735, 5.092, 9.967], [6.308, 0.785, 11.882], [10.26, 2.956, 8.735], [2.582, 0.539, 6.527], [6.294, 7.138, 6.584], [3.146, 9.426, 10.149], [7.734, 7.048, 5.903], [5.137, 5.683, 13.037], [8.557, 3.598, 10.532], [8.667, 3.588, 12.151], [7.412, 4.514, 12.612], [0.285, 7.239, 11.724], [1.635, 0.938, 10.467], [10.331, 5.324, 7.516], [5.707, 1.847, 9.61], [1.912, 5.272, 12.306], [8.785, 2.579, 9.288], [3.644, 1.168, 12.174], [3.7, 4.014, 5.836], [5.844, 8.632, 9.062], [7.754, 7.916, 18.213], [2.448, 7.544, 22.374], [5.945, 0.861, 23.902], [0.697, 1.175, 22.075], [5.944, 3.668, 23.84], [10.627, 3.31, 17.066], [9.448, 2.294, 22.369], [2.763, 0.641, 17.538], [2.304, 6.76, 16.819], [2.445, 0.862, 23.897], [4.483, 9.18, 19.694], [6.022, 7.732, 20.269], [5.949, 8.922, 23.848], [5.948, 7.545, 22.378], [2.366, 2.591, 20.255], [4.577, 9.736, 17.557], [4.198, 10.21, 23.473], [7.851, 3.146, 17.834], [0.699, 10.212, 23.471], [10.897, 5.254, 19.007], [4.197, 1.176, 22.082], [9.448, 6.109, 23.899], [5.942, 6.108, 23.901], [7.701, 8.953, 21.896], [4.023, 8.006, 16.632], [0.697, 6.428, 22.079], [0.691, 9.261, 19.816], [2.123, 7.594, 20.288], [2.446, 6.108, 23.895], [4.197, 6.428, 22.079], [2.444, 3.669, 23.834], [7.696, 6.429, 22.086], [4.12, 7.392, 18.677], [4.19, 3.698, 21.884], [0.694, 4.958, 23.464], [7.951, 5.565, 19.385], [0.697, 8.949, 21.893], [2.531, 1.958, 16.038], [0.663, 3.026, 19.19], [4.193, 4.958, 23.465], [5.946, 2.294, 22.372], [9.43, 2.733, 20.12], [1.052, 1.23, 18.361], [7.698, 10.211, 23.477], [6.015, 2.422, 20.27], [2.446, 2.293, 22.366], [7.862, 9.14, 19.853], [2.45, 8.92, 23.843], [9.446, 3.67, 23.838], [0.692, 3.699, 21.881], [6.148, 6.492, 18.622], [4.2, 3.247, 19.631], [2.136, 6.29, 18.789], [9.465, 10.235, 19.58], [7.695, 3.702, 21.886], [7.697, 1.179, 22.088], [9.449, 8.921, 23.851], [9.011, 5.653, 16.713], [6.38, 8.21, 13.758], [7.695, 4.959, 23.47], [7.553, 3.626, 19.739], [7.177, 9.964, 13.445], [3.021, 4.566, 18.558], [9.452, 0.862, 23.899], [9.379, 6.578, 18.447], [2.63, 10.009, 19.456], [5.375, 0.617, 14.208], [8.818, 9.343, 12.821], [2.292, 9.399, 16.456], [4.206, 8.952, 21.892], [9.532, 7.754, 20.265], [9.448, 7.548, 22.379], [4.855, 7.384, 13.452], [0.978, 2.595, 15.671], [5.641, 4.655, 19.152], [1.114, 8.105, 16.421], [3.76, 4.643, 15.733], [3.83, 8.208, 12.31], [6.502, 0.978, 17.2], [6.202, 10.215, 19.566], [4.241, 1.939, 18.152], [0.864, 9.428, 13.114], [2.568, 6.855, 10.339], [3.827, 7.37, 14.805], [5.523, 6.575, 16.744], [5.245, 3.053, 13.036], [8.848, 6.754, 13.959], [8.976, 3.902, 16.717], [10.976, 7.995, 18.108], [10.624, 8.035, 15.065]]}, "run_times": ["melt and quench of 2 cells with the learned potential PET-MAD, 64 runs (162 atoms): 2,515 to 5,271 s each on 4 vCPUs (AMD EPYC, Intel Xeon).", "r²SCAN relaxation, 128 runs (162 atoms): 84 to 915 s each on 16 vCPUs (AMD EPYC, Intel Xeon).", "HSE06 single point, 4 runs (162 atoms): 379 to 1,149 s each on 16 vCPUs (AMD EPYC, Intel Xeon)."]}